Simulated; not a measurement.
{"formula": "C30H34", "space_group": "P-1", "property": "orbital make-up of the electronic states", "method": {"name": "r²SCAN+rVV10, with Löwdin's projections of the states", "program": "our DFT code", "known_error": "In our tests on 61 crystals, our DFT code and VASP agreed within 0.05 eV on a centre and 1 point on a share nine times in ten, but another choice of orbitals often changes a share by 10 to 60% of itself, and typically moves a centre by 0.1 eV, or by 0.3 for an early metal's d and 0.7 for a metal's p."}, "notes": ["Our DFT code projects the states on free atoms' orbitals, made orthogonal by Löwdin's method, and our own script averages over energy, so counts and shares are approximate.", "A shell's centre is the mean energy of the middle 80% of its filled states, over all its element's atoms, and its marks are the means around their 10% and 90% points. Its count includes its share of the bonds, so a formally empty shell has one too.", "Energies are from the valence-band top, and states are counted down to −12 eV, or −17 for C 2p. A shell may have gaps between its marks, so its centre is a mean and needn't be a level. Weight in a distant band can pull a mark far out, and the centre too.", "The shares of the highest filled and the lowest empty state are means over any states that are degenerate with them. Those within 0.3 eV can differ, since a flatter band nearby can outweigh that state.", "The rest of the states lies in shells that aren't named, such as most elements' outer s, or in no orbital, as between the atoms."], "caution": "The crystal's structure or ground state is in some doubt; see the notes after the results.", "values": {"filled_shells": {"C 2p": {"electrons_per_atom": 3.1, "centre_eV": -5.87, "lower_mark_eV": -11.6, "upper_mark_eV": -2.4}, "H 1s": {"electrons_per_atom": 0.7, "centre_eV": -5.81, "lower_mark_eV": -10.3, "upper_mark_eV": -3.5}}, "shares_within_0.3_eV_of_the_valence_band_top_percent": {"C 2p": 96, "H 1s": 2, "the rest": 1}, "shares_within_0.3_eV_of_the_conduction_band_bottom_percent": {"C 2p": 97, "H 1s": 1, "the rest": 2}, "shares_of_the_highest_filled_state_percent": {"C 2p": 97, "H 1s": 2, "the rest": 1}, "shares_of_the_lowest_empty_state_percent": {"C 2p": 97, "H 1s": 1, "the rest": 2}}, "structure": {"cell": {"a": 4.638, "b": 10.174, "c": 11.679, "alpha": 84.05, "beta": 80.97, "gamma": 86.05}, "sites": [["C", "2i", 0.0194, 0.2803, 0.2042], ["C", "2i", 0.0326, 0.0305, 0.733], ["C", "2i", 0.0757, 0.5396, 0.6553], ["C", "2i", 0.1243, 0.8132, 0.8561], ["C", "2i", 0.1233, 0.1638, 0.5376], ["C", "2i", 0.1545, 0.9467, 0.8282], ["C", "2i", 0.1965, 0.6561, 0.7008], ["C", "2i", 0.2603, 0.0712, 0.6275], ["C", "2i", 0.278, 0.7712, 0.9551], ["C", "2i", 0.3142, 0.6532, 0.0208], ["C", "2i", 0.3289, 0.9942, 0.9084], ["C", "2i", 0.4032, 0.8845, 0.9839], ["C", "2i", 0.3899, 0.243, 0.8606], ["C", "2i", 0.43, 0.1176, 0.9246], ["C", "2i", 0.4835, 0.6479, 0.1129], ["H", "2i", 0.0182, 0.462, 0.7257], ["H", "2i", 0.0534, 0.8831, 0.492], ["H", "2i", 0.0781, 0.8797, 0.233], ["H", "2i", 0.0291, 0.2545, 0.5747], ["H", "2i", 0.1217, 0.4302, 0.3832], ["H", "2i", 0.1365, 0.0219, 0.2966], ["H", "2i", 0.1117, 0.3589, 0.1402], ["H", "2i", 0.204, 0.2306, 0.2423], ["H", "2i", 0.2349, 0.4962, 0.5884], ["H", "2i", 0.218, 0.564, 1.0042], ["H", "2i", 0.2583, 0.7322, 0.6293], ["H", "2i", 0.2819, 0.1923, 0.461], ["H", "2i", 0.2598, 0.2531, 0.7906], ["H", "2i", 0.3596, 0.9819, 0.5891], ["H", "2i", 0.3979, 0.6242, 0.736], ["H", "2i", 0.4387, 0.1185, 0.6556], ["H", "2i", 0.5144, 0.5539, 0.1636]], "relaxed_in": "r²SCAN+rVV10", "starting_structure": "a measured one from the Crystallography Open Database"}, "ground_state": {"method": "r²SCAN+rVV10", "program": "our DFT code", "energy_above_hull_meV_per_atom": 104, "magnetic_order": "none"}, "notes_on_the_results": {"notes": ["The remaining notes are on the crystal's structure and ground state.", "Its volume ends 9% smaller than in the measured structure from which it began. The calculation leaves out thermal and zero-point expansion.", "In our tests on crystals of molecules, so narrow a gap in r²SCAN+rVV10 was typically 25 to 40% narrower than HSE06's, which may itself be too narrow."]}, "run_times": {"this_property": ["Our DFT code, r²SCAN+rVV10 single point with density of states (64 atoms, 63 k-points, 360-point k-mesh for the density of states): 2.3 min on 16 vCPUs (AMD EPYC)."]}}